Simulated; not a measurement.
{"formula": "Hf2Cu2Zn", "space_group": "P4/mbm", "property": "orbital make-up of the electronic states", "method": {"name": "r²SCAN, with Löwdin's projections of the states", "program": "our DFT code", "known_error": "In our tests on 61 crystals, our DFT code and VASP agreed within 0.05 eV on a centre and 1 point on a share nine times in ten, but another choice of orbitals often changes a share by 10 to 60% of itself, and typically moves a centre by 0.1 eV, or by 0.3 for an early metal's d and 0.7 for a metal's p."}, "notes": ["Our DFT code projects the states on free atoms' orbitals, made orthogonal by Löwdin's method, and our own script averages over energy, so counts and shares are approximate.", "A shell's centre is the mean energy of the middle 80% of its filled states, over all its element's atoms, and its marks are the means around their 10% and 90% points. Its count includes its share of the bonds, so a formally empty shell has one too.", "In our tests against measurement (in arXiv:1505.05245 and arXiv:2007.11150), r²SCAN put the d states of Zn and Cd 1.6 to 3.2 eV too high.", "Energies are from the Fermi level, and states are counted down to −12 eV, or −17 for Hf 5d and Zn 3d. A shell may have gaps between its marks, so its centre is a mean and needn't be a level. Weight in a distant band can pull a mark far out, and the centre too.", "Densities of states are of both spins, and are converged to about 5%, except beside narrow peaks and in dips. Those at the Fermi level are averaged over about 0.1 eV, so beside a steep edge they take in its tail.", "The rest of the states lies in shells that aren't named, such as most elements' outer s, or in no orbital, as between the atoms. Most metals' empty p shells aren't projected on, so their neighbours' counts and shares take in part of that weight.", "These states are calculated without spin–orbit coupling, which would split Hf 5d."], "values": {"filled_shells": {"Hf 5d": {"electrons_per_atom": 3.3, "centre_eV": -2.22, "lower_mark_eV": -5.2, "upper_mark_eV": -0.3}, "Cu 3d": {"electrons_per_atom": 9.6, "centre_eV": -3.88, "lower_mark_eV": -4.6, "upper_mark_eV": -3.0}, "Zn 3d": {"electrons_per_atom": 9.9, "centre_eV": -7.04, "lower_mark_eV": -7.2, "upper_mark_eV": -6.8}}, "states_at_the_fermi_level_per_eV_per_atom": 0.58, "mean_states_per_eV_per_atom_in_ranges_from_the_fermi_level": {"−1.5 to 0 eV": 0.66, "−0.3 to 0 eV": 0.71, "0 to 0.3 eV": 0.53, "0 to 1.5 eV": 0.52}, "shares_at_the_fermi_level_percent": {"Hf 5d": 71, "Cu 3d": 8, "the rest": 21}, "states_at_the_fermi_level_per_eV_per_atom_of_its_element": {"Hf 5d": 1.02, "Cu 3d": 0.12, "Zn 3d": 0.013}}, "structure": {"cell": {"a": 6.828, "c": 3.514}, "sites": [["Hf", "4g", 0.1702, 0.6702, 0], ["Cu", "4h", 0.3726, 0.8726, 0.5], ["Zn", "2b", 0, 0, 0.5]], "relaxed_in": "r²SCAN", "starting_structure": "a calculated one from the Alexandria database"}, "ground_state": {"method": "r²SCAN", "program": "our DFT code", "energy_above_hull_meV_per_atom": 43, "magnetic_order": "none"}, "notes_on_the_results": {"notes": ["Within 1.5 eV of the Fermi level the density of states, per eV and atom and averaged over about 0.1 eV, is highest (0.92) at −0.50 eV. It stays above half of that from −1.18 to +0.78 eV. Within 1.5 eV of the Fermi level it is lowest (0.30) at +1.40 eV."]}, "run_times": {"this_property": ["Our DFT code, r²SCAN single point with density of states (10 atoms, 250 k-points, 1,900-point k-mesh for the density of states): 27 s on 16 vCPUs (Intel Xeon)."]}}